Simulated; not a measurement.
{"formula": "AgHfVO5", "space_group": "C2/c", "property": "Seebeck coefficient against doping and temperature", "of": {"carriers": "holes"}, "method": {"name": "Boltzmann equation at a constant relaxation time, on r²SCAN's bands with spin–orbit coupling", "program": "The DFT code and BoltzTraP2 26.3.1", "known_error": "In our only tests with gaps over 1 eV in r²SCAN, on three oxides and TiCoSb, whose gaps reach 2.2 eV, it fell short of all 14 measured coefficients, typically by a third."}, "notes": ["BoltzTraP2 interpolated the bands from 114 k-points that symmetry leaves distinct, and misses further points near the edges by about 1 meV.", "Each mass is that of one parabolic band with as many holes and the same conductivity or Seebeck coefficient.", "The values without an axis are for grains of all orientations side by side. In so low a symmetry the axes are the conductivity's principal ones, which are found anew at each doping and temperature.", "While one sign of carrier conducts, the coefficient depends on how the relaxation time changes with energy, and not on its length. The second set of values has scattering in proportion to the density of states, which in doped crystals missed measurements by more, nearly always falling short, and sometimes had the wrong sign.", "Doping only moves the Fermi level in the static crystal's bands, which is crude at 10²¹ per cm³. Phonon drag and polarons are left out, and whether the crystal can be so doped or so heated isn't calculated.", "The remaining notes are on the crystal's structure and ground state.", "r²SCAN puts Cu's and Ag's filled d levels too high, so such a compound's gap is typically 0.8 to 1.5 eV too narrow, and can close."], "caution": "Some of these results are doubtful; see the notes after them.", "values": {"net_doping_per_cm3": [1e+18, 1e+19, 1e+20, 1e+21], "seebeck_coefficient_microvolt_per_K": {"300 K": [765, 567, 368, 168], "600 K": [804, 605, 406, 205], "900 K": [822, 624, 425, 224]}, "seebeck_coefficient_with_scattering_by_density_of_states_microvolt_per_K": {"300 K": [751, 553, 355, 158], "600 K": [794, 596, 397, 196], "900 K": [815, 617, 418, 217]}, "seebeck_coefficient_by_axis_microvolt_per_K": {"best conducting": {"300 K": [763, 565, 366, 163], "600 K": [798, 600, 401, 200], "900 K": [818, 619, 421, 219]}, "second": {"300 K": [770, 572, 373, 175], "600 K": [809, 610, 412, 210], "900 K": [826, 627, 429, 227]}, "third": {"300 K": [763, 564, 366, 167], "600 K": [806, 608, 409, 209], "900 K": [826, 628, 429, 228]}}, "conductivity_over_relaxation_time_1e18_per_ohm_m_s": {"300 K": [0.0037, 0.037, 0.37, 3.4], "600 K": [0.0025, 0.025, 0.25, 2.3], "900 K": [0.0018, 0.018, 0.18, 1.7]}, "conductivity_over_relaxation_time_by_axis_1e18_per_ohm_m_s": {"best conducting": {"300 K": [0.0049, 0.049, 0.49, 4.6], "600 K": [0.0033, 0.033, 0.32, 3.0], "900 K": [0.0023, 0.023, 0.23, 2.1]}, "second": {"300 K": [0.0033, 0.033, 0.33, 3.1], "600 K": [0.0024, 0.024, 0.24, 2.2], "900 K": [0.0017, 0.017, 0.17, 1.6]}, "third": {"300 K": [0.0028, 0.028, 0.28, 2.6], "600 K": [0.0019, 0.019, 0.19, 1.8], "900 K": [0.0014, 0.014, 0.14, 1.3]}}, "fermi_level_below_the_valence_band_top_eV": {"300 K": [-0.18, -0.12, -0.06, 0.01], "600 K": [-0.41, -0.29, -0.17, -0.04], "900 K": [-0.65, -0.47, -0.29, -0.1]}, "conductivity_mass_in_electron_masses": {"300 K": [7.6, 7.6, 7.7, 8.3], "600 K": [11, 11, 11, 12], "900 K": [16, 16, 16, 17]}, "seebeck_mass_in_electron_masses": {"300 K": [8.2, 8.2, 8.1, 7.2], "600 K": [5.5, 5.5, 5.5, 5.0], "900 K": [4.3, 4.3, 4.2, 3.9]}, "highest_power_factor_over_relaxation_time_1e10_W_per_m_K2_s": {"300 K": 9.7, "600 K": 9.8, "900 K": 8.4}, "doping_at_that_power_factor_per_cm3": {"300 K": 8e+20, "600 K": 1e+21, "900 K": 1e+21}, "seebeck_coefficient_at_that_power_factor_microvolt_per_K": {"300 K": 188, "600 K": 205, "900 K": 224}, "gap_of_these_bands_eV": 2.22}, "structure": {"cell": {"a": 7.378, "b": 8.883, "c": 7.685, "beta": 115.1}, "sites": [["Ag", "4e", 0, 0.3214, 0.25], ["Hf", "4a", 0, 0, 0], ["V", "4e", 0, 0.6659, 0.25], ["O", "4e", 0, 0.0713, 0.25], ["O", "8f", 0.0748, 0.2202, 0.6141], ["O", "8f", 0.1947, 0.4461, 0.8965]], "relaxed_in": "r²SCAN", "starting_structure": "a calculated one from the Alexandria database"}, "ground_state": {"method": "r²SCAN", "program": "dft", "energy_above_hull_meV_per_atom": 33, "magnetic_order": "none"}, "notes_on_the_results": {"notes": ["The holes are so heavy that they may hop rather than move in bands, which the calculation assumes.", "The bands have a gap of 2.22 eV, against a gap of 2.26 eV without spin–orbit coupling.", "Within 0.3 eV of their top, the valence bands have maxima at the zone-boundary point k = (0.5, 0.5, −0.5) (one valley). Here k is in the reciprocal axes of the conventional cell. Valleys with a barrier of under 15 meV between them count as one.", "The highest power factor is sought among the dopings of 10¹⁷ to 10²¹ per cm³ that give the coefficient the carriers' own sign, and leave the Fermi level within 0.5 eV of the gap. At 600 and 900 K it is still rising at one of those limits."]}, "run_times": {"this_property": ["r²SCAN+SOC single point with band energies, 2 runs (16 atoms, 45 k-points): 36 s (bands at 54 k-points) and 71 s (bands at 96 k-points) on 16 vCPUs (Intel Xeon).", "BoltzTraP2, band interpolation and Boltzmann transport (16 atoms, 13 bands, 114 irreducible k-points): 6 s on 4 vCPUs (AMD EPYC).", "BoltzTraP2, band interpolation and search for valleys (16 atoms, 13 bands, 114 irreducible k-points): 3 s on 4 vCPUs (AMD EPYC).", "Together these used 29 vCPU-minutes."]}}